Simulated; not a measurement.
{"formula": "K2PtP2", "space_group": "Cmcm", "property": "orbital make-up of the electronic states", "method": {"name": "r²SCAN+rVV10, with Löwdin's projections of the states", "program": "our DFT code", "known_error": "In our tests on 61 crystals, our DFT code and VASP agreed within 0.05 eV on a centre and 1 point on a share nine times in ten, but another choice of orbitals often changes a share by 10 to 60% of itself, and typically moves a centre by 0.1 eV, or by 0.3 for an early metal's d and 0.7 for a metal's p."}, "notes": ["Our DFT code projects the states on free atoms' orbitals, made orthogonal by Löwdin's method, and our own script averages over energy, so counts and shares are approximate.", "A shell's centre is the mean energy of the middle 80% of its filled states, over all its element's atoms, and its marks are the means around their 10% and 90% points. Its count includes its share of the bonds, so a formally empty shell has one too.", "Energies are from the valence-band top, and states are counted down to −12 eV, or −17 for K 3p and P 3p. A shell may have gaps between its marks, so its centre is a mean and needn't be a level. Weight in a distant band can pull a mark far out, and the centre too.", "The shares of the highest filled and the lowest empty state are means over any states that are degenerate with them. Those within 0.3 eV can differ, since a flatter band nearby can outweigh that state.", "The rest of the states lies in shells that aren't named, such as most elements' outer s, or in no orbital, as between the atoms. Most metals' empty p shells aren't projected on, so their neighbours' counts and shares take in part of that weight.", "These states are calculated without spin–orbit coupling, which would split Pt 5d."], "caution": "The crystal's structure or ground state is in some doubt; see the notes after the results.", "values": {"filled_shells": {"K 3p": {"electrons_per_atom": 6.0, "centre_eV": -15.37, "lower_mark_eV": -15.7, "upper_mark_eV": -15.1}, "Pt 5d": {"electrons_per_atom": 9.0, "centre_eV": -3.43, "lower_mark_eV": -5.9, "upper_mark_eV": -1.5}, "P 3p": {"electrons_per_atom": 3.9, "centre_eV": -3.65, "lower_mark_eV": -7.6, "upper_mark_eV": -1.2}}, "shares_within_0.3_eV_of_the_valence_band_top_percent": {"Pt 5d": 70, "P 3p": 19, "the rest": 10}, "shares_within_0.3_eV_of_the_conduction_band_bottom_percent": {"P 3p": 69, "Pt 5d": 9, "the rest": 22}, "shares_of_the_highest_filled_state_percent": {"Pt 5d": 75, "P 3p": 19, "the rest": 7}, "shares_of_the_lowest_empty_state_percent": {"P 3p": 71, "Pt 5d": 8, "the rest": 21}}, "structure": {"cell": {"a": 6.221, "b": 13.932, "c": 5.935}, "sites": [["K", "4c", 0, 0.2088, 0.25], ["K", "4c", 0, 0.5784, 0.25], ["Pt", "4a", 0, 0, 0], ["P", "8g", 0.1755, 0.8891, 0.25]], "relaxed_in": "r²SCAN+rVV10", "starting_structure": "a calculated one, made by putting other elements into a structure from the Materials Project or the Crystallography Open Database and relaxing it with the learned potential PET-OMat"}, "ground_state": {"method": "r²SCAN+rVV10", "program": "our DFT code", "energy_above_hull_meV_per_atom": 29, "magnetic_order": "none"}, "notes_on_the_results": {"notes": ["The highest energy at which K 3p holds most of the states is −15.10 eV, and the next band begins 0.80 eV above that.", "The remaining notes are on the crystal's structure and ground state.", "At its size, the gap in r²SCAN+rVV10 is typically 20 to 40% too narrow, by our tests, and can be under half the real one."]}, "run_times": {"this_property": ["Our DFT code, r²SCAN+rVV10 single point with density of states (10 atoms, 5×5×5 k-mesh, 10×10×10 k-mesh for the density of states): 26 s on 16 vCPUs (AMD EPYC)."]}}